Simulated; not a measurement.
{"formula": "SrCa3Pd", "space_group": "Pmn2_1", "property": "relaxed structure and formation energy", "method": {"name": "r²SCAN+rVV10", "program": "dft", "known_error": "On layered crystals in our tests, it missed measured formation enthalpies by 0.08 eV per atom and volumes by 1.9% on average. Its competing phases and elements may have used any of our builds. Put on one zero, their energies agreed within 0.13 meV per atom in nine of ten, but about one magnetic run in fifty ended in another state."}, "notes": ["A learned potential took the relaxation's first steps, and DFT finished it. No distortion of lower symmetry was looked for, except any that an order of spins or orbitals brings, so the crystal may be unstable against one.", "The hull is built from a list of measured and predicted phases of these elements, in the same method. Most of those were relaxed by a learned potential and then loosely by DFT, which in a few left the potential's cell as it was.", "In our tests the cohesive energies of 22 transition metals missed by 0.4 eV per atom on average, and a compound carries its elements' errors in proportion.", "The states at the Fermi level are averaged over about 0.1 eV.", "A label such as Ca1 counts that element's sites, in the structure's order.", "Our list of phases has no other structure of this formula, so none was compared."], "caution": "Some of these results are doubtful; see the notes after them.", "structure": {"cell": {"a": 8.071, "b": 7.035, "c": 6.748}, "sites": [["Sr", "2a", 0, 0.1609, 0], ["Ca", "2a", 0, 0.8292, 0.4958], ["Ca", "4b", 0.2483, 0.3399, 0.4946], ["Pd", "2a", 0, 0.5104, 0.2487]], "relaxed_in": "r²SCAN+rVV10", "before_relaxation": {"source": "a calculated one from the Alexandria database", "space_group": "Pmn2_1", "cell": {"a": 8.116, "b": 7.04, "c": 6.766}, "sites": [["Sr", "2a", 0, 0.16, 0], ["Ca", "2a", 0, 0.8304, 0.5001], ["Ca", "4b", 0.248, 0.3378, 0.4958], ["Pd", "2a", 0, 0.511, 0.2499]]}}, "values": {"formation_energy_eV_per_atom": -0.276, "energy_above_hull_meV_per_atom": 44, "cohesive_energy_eV_per_atom": 2.88, "band_gap_eV": 0.0, "states_at_fermi_level_per_eV_per_atom": 0.64, "unenhanced_sommerfeld_coefficient_mJ_per_K2_per_mol_of_atoms": 1.51, "density_g_per_cm3": 2.72, "volume_Å3_per_atom": 38.31, "magnetic_order": "none", "dimensions_of_bonding": 2, "is_polar": true, "nearest_neighbours_Å": {"Ca–Pd": 2.79, "Sr–Pd": 2.98}, "neighbours": {"Sr": "1 Pd at 2.98 Å", "Ca1": "1 Pd at 2.79 Å", "Ca2": "2 Pd at 2.86 and 2.87 Å (134° apart)", "Pd": "5 Ca (1 at 2.79, 2 at 2.86 and 2 at 2.87 Å) and 1 Sr at 2.98 Å"}, "shortest_distances_of_other_pairs_Å": {"Ca–Ca": 3.98}, "lowest_mixture_of_other_formulas": [{"formula": "Ca5Pd2", "space_group": "C2/c", "share_of_atoms": 0.7, "formation_energy_eV_per_atom": -0.458, "structure_is_from": "the Materials Project"}, {"formula": "Sr", "share_of_atoms": 0.2}, {"formula": "Ca", "share_of_atoms": 0.1}], "energy_above_that_mixture_meV_per_atom": 44}, "notes_on_the_results": {"notes": ["The strongest bonds, judged by their lengths, form layers, and the shortest contact between those is Sr–Ca at 4.07 Å.", "The formation energy is relative to fcc Sr (ferromagnetic in r²SCAN+rVV10, unlike the real metal; the moments lower that metal by about 8 meV per Sr atom), fcc Ca and fcc Pd (ferromagnetic in r²SCAN+rVV10, unlike the real metal; the moments lower that metal by about 10 meV per Pd atom).", "No moments survive from a start with parallel spins.", "The Sr–Ca contact of 4.07 Å isn't counted as a bond, but is at most 5% longer than the mean of the bonds in the metals Sr and Ca, so the crystal's bonding may well be three-dimensional after all."]}, "run_times": {"relaxation_and_ground_state": ["The learned potential PET-MAD, first guess at the structure, which DFT may not use (10 atoms): 9 s on 4 vCPUs (AMD EPYC).", "r²SCAN+rVV10 single point, 2 runs (10 atoms): 13 s (96 k-points, light settings) and 86 s (36 k-points, spin-polarised) on 4 vCPUs (Intel Xeon).", "r²SCAN+rVV10 single point (10 atoms, 96 k-points, spin-polarised, light settings): 47 s on 16 vCPUs (Intel Xeon).", "r²SCAN+rVV10 relaxation, 2 runs (10 atoms): 23 s (96 k-points, 5 steps) and 27 s (240 k-points, 3 steps) on 16 vCPUs (Intel Xeon).", "r²SCAN+rVV10 single point with band energies (10 atoms, 120 k-points, bands at 138 k-points): 20 s on 16 vCPUs (Intel Xeon).", "Together these used 38 vCPU-minutes."]}}